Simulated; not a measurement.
{"formula": "Zr3C", "space_group": "Immm", "property": "electric field gradients and quadrupole couplings", "method": {"name": "r²SCAN", "program": "dft", "known_error": "In our tests on 74 crystals, 83 quadrupole couplings of various elements lay typically 10% from the measured ones, and within 25% four times in five, though small ones can be far off."}, "notes": ["The gradients are for atoms at rest. Vzz is the tensor's principal value of largest size. A coupling is the size of eQVzz/h, for the isotope's tabulated quadrupole moment Q (Stone, IAEA, INDC(NDS)-0833, 2021). A site's number counts its element's sites in the structure's order."], "caution": "Some of these results are doubtful; see the notes after them.", "values": {"sites": {"Zr1": {"Vzz_1e21_V_per_m2": -18.8, "asymmetry": 0.05, "Vzz_axis": "along b (towards a neighbouring C)", "isotope": "91Zr", "quadrupole_coupling_size_MHz": 79.8, "highest_NQR_line_MHz": 23.9}, "Zr2": {"Vzz_1e21_V_per_m2": 11.2, "asymmetry": 0.26, "Vzz_axis": "along b", "isotope": "91Zr", "quadrupole_coupling_size_MHz": 47.6, "highest_NQR_line_MHz": 14.1}, "C": {"Vzz_1e21_V_per_m2": 0.27, "asymmetry": 0.79}}}, "structure": {"cell": {"a": 3.351, "b": 4.57, "c": 10.095}, "sites": [["Zr", "2a", 0, 0, 0], ["Zr", "4i", 0, 0, 0.3455], ["C", "2d", 0.5, 0, 0.5]], "relaxed_in": "r²SCAN", "starting_structure": "a calculated one from the Open Quantum Materials Database"}, "ground_state": {"method": "r²SCAN", "program": "dft", "energy_above_hull_meV_per_atom": 95, "magnetic_order": "none"}, "notes_on_the_results": {"notes": ["At C, a coarser mesh of k-points may change the gradient by up to a quarter, or by 0.04 × 10²¹ V/m² where it is small."]}, "run_times": {"this_property": ["r²SCAN single point with electric field gradients, 2 runs (4 atoms): 9 s (5,184 k-points) and 20 s (14,580 k-points) on 16 vCPUs (AMD EPYC)."]}}